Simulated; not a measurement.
{"formula": "CsZrBS4", "space_group": "P2_1/m", "property": "orbital make-up of the electronic states", "method": {"name": "r²SCAN, with Löwdin's projections of the states", "program": "our DFT code", "known_error": "In our tests on 61 crystals, our DFT code and VASP agreed within 0.05 eV on a centre and 1 point on a share nine times in ten, but another choice of orbitals often changes a share by 10 to 60% of itself, and typically moves a centre by 0.1 eV, or by 0.3 for an early metal's d and 0.7 for a metal's p."}, "notes": ["Our DFT code projects the states on free atoms' orbitals, made orthogonal by Löwdin's method, and our own script averages over energy, so counts and shares are approximate.", "A shell's centre is the mean energy of the middle 80% of its filled states, over all its element's atoms, and its marks are the means around their 10% and 90% points. Its count includes its share of the bonds, so a formally empty shell has one too.", "Energies are from the valence-band top, and states are counted down to −17 eV. A shell may have gaps between its marks, so its centre is a mean and needn't be a level. Weight in a distant band can pull a mark far out, and the centre too.", "The shares of the highest filled and the lowest empty state are means over any states that are degenerate with them. Those within 0.3 eV can differ, since a flatter band nearby can outweigh that state.", "The rest of the states lies in shells that aren't named, such as most elements' outer s, or in no orbital, as between the atoms. Most metals' empty p shells aren't projected on, so their neighbours' counts and shares take in part of that weight.", "The empty d shell of Cs isn't projected on, so the other atoms' shares take in part of that weight.", "These states are calculated without spin–orbit coupling, which would split Cs 5p.", "The remaining notes are on the crystal's structure and ground state.", "The gap in r²SCAN is typically 20 to 30% too narrow, by our tests."], "values": {"filled_shells": {"Cs 5p": {"electrons_per_atom": 6.0, "centre_eV": -8.3, "lower_mark_eV": -8.5, "upper_mark_eV": -7.8}, "Zr 4d": {"electrons_per_atom": 2.5, "centre_eV": null, "lower_mark_eV": null, "upper_mark_eV": -1.3}, "B 2p": {"electrons_per_atom": 2.3, "centre_eV": null, "lower_mark_eV": null, "upper_mark_eV": -2.9}, "S 3p": {"electrons_per_atom": 4.6, "centre_eV": -2.69, "lower_mark_eV": -5.5, "upper_mark_eV": -0.9}}, "shares_within_0.3_eV_of_the_valence_band_top_percent": {"S 3p": 95, "Zr 4d": 3, "the rest": 2}, "shares_within_0.3_eV_of_the_conduction_band_bottom_percent": {"Zr 4d": 79, "S 3p": 9, "B 2p": 2, "the rest": 10}, "shares_of_the_highest_filled_state_percent": {"S 3p": 98, "Zr 4d": 1, "the rest": 1}, "shares_of_the_lowest_empty_state_percent": {"Zr 4d": 74, "S 3p": 13, "the rest": 12}}, "structure": {"cell": {"a": 5.843, "b": 6.416, "c": 9.066, "beta": 106.05}, "sites": [["Cs", "2e", 0.2228, 0.25, 0.4405], ["Zr", "2e", 0.6799, 0.25, 0.955], ["B", "2e", 0.1377, 0.25, 0.8485], ["S", "2e", 0.1291, 0.25, 0.0579], ["S", "2e", 0.8215, 0.25, 0.7138], ["S", "4f", 0.3235, 0.0095, 0.8145]], "relaxed_in": "r²SCAN", "starting_structure": "a calculated one from the Alexandria database"}, "ground_state": {"method": "r²SCAN", "program": "our DFT code", "energy_above_hull_meV_per_atom": 29, "magnetic_order": "none"}, "notes_on_the_results": {"notes": ["Part of Zr 4d lies far down, among the s bands, which pull its lower mark down to −10.2 eV, and can pull its centre too, which comes out at −3.43 eV, so neither is given as a value.", "Part of B 2p lies far down, among the s bands, which pull its lower mark down to −12.8 eV, and can pull its centre too, which comes out at −7.20 eV, so neither is given as a value.", "The highest energy at which Cs 5p holds most of the states is −8.03 eV, and the next band begins 1.00 eV above that."]}, "run_times": {"this_property": ["Our DFT code, r²SCAN single point with density of states (14 atoms, 60 k-points, 630-point k-mesh for the density of states): 29 s on 16 vCPUs (Intel Xeon)."]}}